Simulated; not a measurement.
{"formula": "Ce5Mg41", "space_group": "I4/m", "property": "magnetic ground state among collinear orders", "method": {"name": "r²SCAN", "program": "dft", "known_error": "On compounds of Ce, Yb and the actinides in our tests, it told rightly whether a magnet has a net moment or is an antiferromagnet in 29 of 41, and gave moments to 30 of 43 that have no magnetic order."}, "notes": ["The moments are spins alone, and a site's is that within a sphere whose radius is about 0.4 of its atom's shortest bond.", "A label such as Ce1 counts that element's sites, in the structure's order.", "The polarisation is averaged over about 0.1 eV.", "r²SCAN leaves the 4f electron of trivalent Ce at the Fermi level, which can make an insulator a metal. A partly filled 4f shell has several states in r²SCAN, and a calculation can end in one that is up to 0.1 eV per atom above the lowest.", "r²SCAN can give a metal moments that are too large, or that the real one lacks, and can choose the wrong order.", "The moment on Ce is the spin alone, without the orbital moment, which opposes the spin and is usually larger."], "caution": "Some of these results are doubtful; see the notes after them.", "values": {"magnetic_order": "ferromagnetic", "kind_of_order_is_decided_in_this_method": false, "net_moment_μB_per_formula_unit": 6.0, "magnetisation_T": 0.062, "site_moments_μB": {"Ce1": 1.22, "Ce2": 1.07}, "spin_polarisation_at_fermi_level_percent": 15, "list_of_orders": [{"order": "spins opposed in all of the Ce2–Ce2 pairs at 5.66 Å, half of the Ce1–Ce2 pairs at 6.56 Å and none at 7.24 Å", "energy_meV_per_magnetic_atom": -23}, {"order": "spins opposed in half of the Ce2–Ce2 pairs at 5.66 Å, 1/4 of the Ce1–Ce2 pairs at 6.56 Å and 1/4 at 7.24 Å", "energy_meV_per_magnetic_atom": -23}, {"order": "spins opposed in all of the Ce2–Ce2 pairs at 5.66 Å, half of the Ce1–Ce2 pairs at 6.56 Å and all at 7.24 Å", "energy_meV_per_magnetic_atom": -22}, {"order": "parallel spins", "energy_meV_per_magnetic_atom": 0}]}, "structure": {"cell": {"a": 14.748, "c": 10.386}, "sites": [["Ce", "2a", 0, 0, 0], ["Ce", "8h", 0.2379, 0.4298, 0], ["Mg", "2b", 0, 0, 0.5], ["Mg", "8f", 0.25, 0.25, 0.25], ["Mg", "8h", 0.0116, 0.5967, 0], ["Mg", "8h", 0.1219, 0.2219, 0], ["Mg", "8h", 0.2159, 0.6607, 0], ["Mg", "16i", 0.0613, 0.7717, 0.1465], ["Mg", "16i", 0.0768, 0.1364, 0.3085], ["Mg", "16i", 0.0768, 0.3673, 0.2569]], "relaxed_in": "r²SCAN", "starting_structure": "a measured one from the Crystallography Open Database"}, "ground_state": {"method": "r²SCAN", "program": "dft", "energy_above_hull_meV_per_atom": 0}, "notes_on_the_results": {"notes": ["By their coarse meshes of k-points, the list's energies can be several meV off.", "The magnetic order is undecided, since the runs disagree on how the lowest states rank. One of them has opposed spins and no net moment, and the values are for another.", "This is the lowest state found from 14 collinear starts. The list's distances and energies, per Ce, are from rougher runs with fewer k-points, on the structure relaxed from parallel spins. With the two compared states relaxed and with the full k-points, the lowest of them no longer lies lower. The list leaves out further states, from −22 up.", "The list's differences are far larger than the final runs', so its states probably have other fillings of the orbitals, and those differences aren't couplings of the spins."]}}